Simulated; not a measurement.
{"formula": "GeTeSe", "space_group": "P1", "property": "Pockels effect", "method": {"name": "r²SCAN perturbation theory for χ⁽²⁾, the Raman tensors and the Born charges, and r²SCAN+rVV10 finite displacements for the vibrations at Γ, in a clamped cell at 0 K and at low optical frequency", "program": "The DFT code, with our own scripts for combining those by Veithen, Gonze and Ghosez's formula", "known_error": "The error of these figures isn't known, since our tests against measurement counted no such run."}, "notes": ["The values leave out spin–orbit coupling.", "The remaining notes are on the crystal's structure and ground state.", "The ground state's two gaps alone don't show whether spin–orbit coupling has inverted the bands."], "caution": "Some of these results are doubtful; see the notes after them.", "structure": {"cell": {"a": 3.859, "b": 6.475, "c": 7.579, "alpha": 78.45, "beta": 77.23, "gamma": 89.78}, "sites": [["Ge", "1a", 0, 0, 0], ["Ge", "1a", 0.1815, 0.5385, 0.7189], ["Te", "1a", 0.0991, 0.9441, 0.6614], ["Te", "1a", 0.4134, 0.8053, 0.1977], ["Se", "1a", 0.0352, 0.3591, 0.0304], ["Se", "1a", 0.7622, 0.4308, 0.5564]], "relaxed_in": "r²SCAN+rVV10", "starting_structure": "a calculated one from the Alexandria database"}, "values": {"largest_r_pm_per_V": null, "largest_n3r_pm_per_V": null, "largest_n3r_over_the_permittivity_along_the_field_pm_per_V": null}, "ground_state": {"method": "r²SCAN+rVV10", "program": "dft", "energy_above_hull_meV_per_atom": 65, "magnetic_order": "none"}, "notes_on_the_results": {"notes": ["This run failed a check, so its figures are only in these notes, as calculated, and aren't given as values. In r²SCAN+rVV10 the least direct gap is only 0.38 eV, under our limit of 0.7 eV, below which a response of third order depends strongly on the gap, and may not be converged.", "The electrons' response keeps r²SCAN's own gap, which is about 0.4 eV on its k-mesh, though a mesh can miss the band edges. The cell is clamped, as above its acoustic resonances, so the part that a piezoelectric strain adds is left out.", "r in pm/V, with its electrons' and its ions' parts in brackets, and x along a, y along b and z normal to both: r₃₃ = +29.3 (+24.9, +4.44), r₃₂ = +19.2 (+8.75, +10.4), r₂₁ = +11.2 (+8.50, +2.68), r₆₂ = +10.6 (+7.04, +3.53), r₁₁ = −9.59 (−7.46, −2.13), r₅₁ = −9.08 (−8.34, −0.74), and the other independent entries are smaller.", "The largest coefficient for any polarisation of the light and direction of the field is 37.9 pm/V, for light polarised at θ = 13° from z and φ = 108° from x, and a field at θ = 33° from z and φ = 113° from x. The clamped permittivity along that field is 14.3.", "Of that coefficient, taken as positive, the electrons give +28.4 pm/V and the ions +9.52. The ions' largest parts come from the vibrations at 50 cm⁻¹ (+2.72 pm/V, with its kinetic energy 56% on Te, 26% on Se and 18% on Ge), 147 cm⁻¹ (+1.82 pm/V, with 59% on Te and 34% on Se) and 38 cm⁻¹ (+1.67 pm/V, with 62% on Se, 26% on Te and 12% on Ge).", "The electrons' refractive index n at low frequency is 3.154 for light polarised at θ = 4° from z and φ = −39° from x; 3.627 at θ = 88° from z and φ = 86° from x; 3.997 at θ = 87° from z and φ = 176° from x (x lies along a, and z is normal to a and b). A field E changes the refractive index n by −n³rE/2.", "The product n³r reaches 1259 pm/V, for light polarised at θ = 23° from z and φ = 135° from x, and a field at θ = 31° from z and φ = 103° from x. There n is 3.266 and r is 36.1 pm/V, of which the electrons give +27.1 pm/V and the ions +9.04. The ions' largest parts come from the vibrations at 50 cm⁻¹ (+2.50 pm/V, with its kinetic energy 56% on Te, 26% on Se and 18% on Ge) and 147 cm⁻¹ (+1.74 pm/V, with 59% on Te and 34% on Se).", "The ratio of n³r to the clamped permittivity along the field reaches 101 pm/V, for light polarised at θ = 27° from z and φ = 128° from x, and a field at θ = 12° from z and φ = 90° from x. There n is 3.294, the clamped permittivity is 11.9, and r is 33.5 pm/V, of which the electrons give +26.7 pm/V and the ions +6.85. The ions' largest parts come from the vibrations at 147 cm⁻¹ (+1.75 pm/V, with its kinetic energy 59% on Te and 34% on Se) and 50 cm⁻¹ (+1.35 pm/V, with 56% on Te, 26% on Se and 18% on Ge).", "The remaining notes are on the crystal's structure and ground state.", "In r²SCAN+rVV10, a gap as narrow as this crystal's is often half the real one, or less."]}, "run_times": {"this_property": ["r²SCAN DFPT Raman tensors and χ⁽²⁾ with their ground state (6 atoms, 72 k-points, 924-point k-mesh for the density and further k-points of its own for the field's response): 47 min on 16 vCPUs (Intel Xeon).", "r²SCAN+rVV10 finite-difference Γ-point phonons with their ground state (6 atoms, 240 k-points): 3.9 min on 16 vCPUs (Intel Xeon).", "r²SCAN DFPT permittivity and Born charges with their ground state (6 atoms, 240 k-points, further k-points of its own for the field's response): 6.9 min on 16 vCPUs (Intel Xeon).", "Together these used 16 vCPU-hours."]}}